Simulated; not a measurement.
{"material": "amorphous Y₀.₆Be₀.₄O₁.₁₁N₀.₁₂ on 4H-SiC", "family": "amorphous insulators on GaN and silicon carbide", "design": {"channel": "4H-SiC", "host": "Y", "guest": "Be", "share": 0.4, "nitrogen": 0.1}, "what": "one periodic stack of amorphous Y₀.₆Be₀.₄O₁.₁₁N₀.₁₂ and 4H-SiC(0001), with two interfaces", "formula": "Be19Y29C120H24N7O64Si120", "method": "Quenched from the melt with the learned potential PET-MAD, and partly relaxed in r²SCAN with the channel's inner planes held. The barriers use this stack's line-up, HSE06 edges for the channel, and dielectric-dependent PBE0 edges for the vibrating glass. The channel is two mirrored halves, whose backs are capped with hydrogen and face each other across a gap.", "check_against_measurements": {"summary": "Barriers for holes were compared with 18 photoemission values from three groups, mostly of simple oxides on GaN. A change of insulator within one group's values was 0.63 eV off, against 1.03 eV for predicting no change, but among the metal oxides alone it was hardly better than predicting no change. Barriers for electrons failed the same check (1.6 eV off, no better than no change), and oxynitrides, the interface's own dipole and the other properties are unchecked.", "properties": {"barrier for holes": {"bar": "missed, with an error in a change of 0.63 eV, where 0.5 was allowed and predicting no change gives 1.03", "least_change_taken_as_resolved": "0.65 eV"}}, "failed": {"barrier for electrons": "an error in a change of 1.63 eV, against a bar of 0.50 and 1.60 for predicting no change"}}, "known_limit": "Against 12 measured cases on GaN and SiC, ten of this method's conduction edges were within about 0.8 eV, as often high as low. MgO's was about 3 eV too low, and that of an oxide of Al and Ti 1.5 eV too high. So a change in the barrier for electrons between insulators was no better than predicting none.", "caveats": ["By our own rule, a cell is partly crystallised if its cations' strongest Bragg peak is over half a perfect crystal's. Glassy ones have 0.15 to 0.4 of it, and some lie between.", "The hybrid's gaps of these glasses can miss those of real films by about 2 eV either way. Silica's is 9.9 eV against a measured 8.9 (Afanas'ev and Stesmans, 2000), and MgO's barriers on GaN are 2.3 eV for holes and 0.1 for electrons, against a measured 1.2 and 2.8 (Supardan and colleagues, 2019)."], "quench_ps": 13.8, "partly_crystallised": false, "strongest_bragg_peak_of_the_cations": 0.181, "barriers_ev": {"electrons": -0.053, "holes": 2.04}, "r2scan_gap_at_one_k_point_ev": 2.599, "largest_force_left_ev_angstrom": 0.114, "structure_from_learned_potential": {"lattice_angstrom": [[9.228, 5.328, 0.0], [-9.228, 5.328, 0.0], [0.0, 0.0, 44.551]], "sites_fractional": [["Si", 0.0017, 0.4972, 0.617], ["Si", 0.1738, 0.8438, 0.6166], ["Si", 0.0016, 0.9989, 0.6152], ["Si", 0.1705, 0.3303, 0.6142], ["Si", 0.3274, 0.6661, 0.6152], ["Si", 0.3401, 0.1669, 0.6148], ["Si", 0.4939, 0.5019, 0.617], ["Si", 0.6679, 0.8325, 0.616], ["Si", 0.5025, 0.9981, 0.6128], ["Si", 0.668, 0.3311, 0.6149], ["Si", 0.8356, 0.6673, 0.6167], ["Si", 0.8351, 0.1657, 0.6154], ["C", 0.1631, 0.6684, 0.6018], ["C", 0.3383, 0.0022, 0.5994], ["C", 0.1699, 0.1643, 0.601], ["C", 0.331, 0.5004, 0.6007], ["C", 0.5004, 0.8297, 0.6011], ["C", 0.5027, 0.3375, 0.6017], ["C", 0.667, 0.6652, 0.6024], ["C", 0.8342, 0.9994, 0.6015], ["C", 0.67, 0.1664, 0.6005], ["C", 0.8357, 0.4998, 0.6024], ["C", 0.0009, 0.8326, 0.6018], ["C", 0.0025, 0.3319, 0.6018], ["Si", 0.1655, 0.6669, 0.5593], ["Si", 0.3337, 0.0001, 0.5581], ["Si", 0.1673, 0.166, 0.5586], ["Si", 0.333, 0.5002, 0.5586], ["Si", 0.4999, 0.8322, 0.5587], ["Si", 0.5005, 0.3344, 0.5591], ["Si", 0.6667, 0.6662, 0.5594], ["Si", 0.8332, 0.9997, 0.5589], ["Si", 0.6673, 0.1668, 0.5584], ["Si", 0.8341, 0.5006, 0.5593], ["Si", 0.9999, 0.8328, 0.5591], ["Si", 0.0005, 0.3335, 0.5589], ["C", 0.1667, 0.5, 0.5446], ["C", 0.3333, 0.8333, 0.5446], ["C", 0.1667, 1.0, 0.5446], ["C", 0.3333, 0.3333, 0.5446], ["C", 0.5, 0.6667, 0.5446], ["C", 0.5, 0.1667, 0.5446], ["C", 0.6667, 0.5, 0.5446], ["C", 0.8333, 0.8333, 0.5446], ["C", 0.6667, 1.0, 0.5446], ["C", 0.8333, 0.3333, 0.5446], ["C", 0.0, 0.6667, 0.5446], ["C", 0.0, 0.1667, 0.5446], ["Si", 0.1667, 0.5, 0.5021], ["Si", 0.3333, 0.8333, 0.5021], ["Si", 0.1667, 1.0, 0.5021], ["Si", 0.3333, 0.3333, 0.5021], ["Si", 0.5, 0.6667, 0.5021], ["Si", 0.5, 0.1667, 0.5021], ["Si", 0.6667, 0.5, 0.5021], ["Si", 0.8333, 0.8333, 0.5021], ["Si", 0.6667, 1.0, 0.5021], ["Si", 0.8333, 0.3333, 0.5021], ["Si", 0.0, 0.6667, 0.5021], ["Si", 0.0, 0.1667, 0.5021], ["C", 0.1667, 0.6667, 0.4879], ["C", 0.3333, 0.0, 0.4879], ["C", 0.1667, 0.1667, 0.4879], ["C", 0.3333, 0.5, 0.4879], ["C", 0.5, 0.8333, 0.4879], ["C", 0.5, 0.3333, 0.4879], ["C", 0.6667, 0.6667, 0.4879], ["C", 0.8333, 0.0, 0.4879], ["C", 0.6667, 0.1667, 0.4879], ["C", 0.8333, 0.5, 0.4879], ["C", 0.0, 0.8333, 0.4879], ["C", 0.0, 0.3333, 0.4879], ["Si", 0.1667, 0.6667, 0.4456], ["Si", 0.3333, 0.0, 0.4456], ["Si", 0.1667, 0.1667, 0.4456], ["Si", 0.3333, 0.5, 0.4456], ["Si", 0.5, 0.8333, 0.4456], ["Si", 0.5, 0.3333, 0.4456], ["Si", 0.6667, 0.6667, 0.4456], ["Si", 0.8333, 0.0, 0.4456], ["Si", 0.6667, 0.1667, 0.4456], ["Si", 0.8333, 0.5, 0.4456], ["Si", 0.0, 0.8333, 0.4456], ["Si", 0.0, 0.3333, 0.4456], ["C", 1.0, 0.5, 0.4316], ["C", 0.1667, 0.8333, 0.4316], ["C", 0.0, 0.0, 0.4316], ["C", 0.1667, 0.3333, 0.4316], ["C", 0.3333, 0.6667, 0.4316], ["C", 0.3333, 0.1667, 0.4316], ["C", 0.5, 0.5, 0.4316], ["C", 0.6667, 0.8333, 0.4316], ["C", 0.5, 1.0, 0.4316], ["C", 0.6667, 0.3333, 0.4316], ["C", 0.8333, 0.6667, 0.4316], ["C", 0.8333, 0.1667, 0.4316], ["Si", 1.0, 0.5, 0.3891], ["Si", 0.1667, 0.8333, 0.3891], ["Si", 0.0, 0.0, 0.3891], ["Si", 0.1667, 0.3333, 0.3891], ["Si", 0.3333, 0.6667, 0.3891], ["Si", 0.3333, 0.1667, 0.3891], ["Si", 0.5, 0.5, 0.3891], ["Si", 0.6667, 0.8333, 0.3891], ["Si", 0.5, 1.0, 0.3891], ["Si", 0.6667, 0.3333, 0.3891], ["Si", 0.8333, 0.6667, 0.3891], ["Si", 0.8333, 0.1667, 0.3891], ["C", 0.1667, 0.6667, 0.3749], ["C", 0.3333, 0.0, 0.3749], ["C", 0.1667, 0.1667, 0.3749], ["C", 0.3333, 0.5, 0.3749], ["C", 0.5, 0.8333, 0.3749], ["C", 0.5, 0.3333, 0.3749], ["C", 0.6667, 0.6667, 0.3749], ["C", 0.8333, 0.0, 0.3749], ["C", 0.6667, 0.1667, 0.3749], ["C", 0.8333, 0.5, 0.3749], ["C", 0.0, 0.8333, 0.3749], ["C", 0.0, 0.3333, 0.3749], ["H", 0.1667, 0.6667, 0.3509], ["H", 0.3333, 0.0, 0.3509], ["H", 0.1667, 0.1667, 0.3509], ["H", 0.3333, 0.5, 0.3509], ["H", 0.5, 0.8333, 0.3509], ["H", 0.5, 0.3333, 0.3509], ["H", 0.6667, 0.6667, 0.3509], ["H", 0.8333, 0.0, 0.3509], ["H", 0.6667, 0.1667, 0.3509], ["H", 0.8333, 0.5, 0.3509], ["H", 0.0, 0.8333, 0.3509], ["H", 0.0, 0.3333, 0.3509], ["Si", 0.0014, 0.506, 0.9994], ["Si", 0.165, 0.8387, 0.0024], ["Si", 0.0085, 0.005, 0.9969], ["Si", 0.1632, 0.3339, 0.9975], ["Si", 0.3305, 0.6707, 0.0041], ["Si", 0.3398, 0.1806, 0.0013], ["Si", 0.4948, 0.5054, 0.9994], ["Si", 0.6639, 0.8363, 0.9998], ["Si", 0.4959, 0.0067, 0.0002], ["Si", 0.6717, 0.3471, 0.9996], ["Si", 0.8364, 0.673, 0.0004], ["Si", 0.8263, 0.1674, 0.9972], ["C", 0.1646, 0.6712, 0.0154], ["C", 0.3316, 0.0072, 0.0146], ["C", 0.168, 0.1719, 0.0136], ["C", 0.329, 0.5007, 0.0146], ["C", 0.5005, 0.8401, 0.0149], ["C", 0.5036, 0.3444, 0.0148], ["C", 0.6655, 0.6695, 0.0128], ["C", 0.835, 0.0032, 0.0113], ["C", 0.665, 0.1727, 0.0132], ["C", 0.8382, 0.5083, 0.0145], ["C", 0.9988, 0.8383, 0.0147], ["C", 0.9964, 0.3346, 0.0122], ["Si", 0.1655, 0.6668, 0.0573], ["Si", 0.3332, 0.0016, 0.0569], ["Si", 0.1664, 0.1674, 0.056], ["Si", 0.3323, 0.4987, 0.0567], ["Si", 0.5009, 0.8352, 0.0569], ["Si", 0.5006, 0.3357, 0.0567], ["Si", 0.6663, 0.6667, 0.0562], ["Si", 0.834, 0.0009, 0.0552], ["Si", 0.6668, 0.1678, 0.0559], ["Si", 0.8344, 0.5013, 0.0565], ["Si", 0.9995, 0.8345, 0.0567], ["Si", 0.999, 0.333, 0.0554], ["C", 0.1667, 0.5, 0.0705], ["C", 0.3333, 0.8333, 0.0705], ["C", 0.1667, 1.0, 0.0705], ["C", 0.3333, 0.3333, 0.0705], ["C", 0.5, 0.6667, 0.0705], ["C", 0.5, 0.1667, 0.0705], ["C", 0.6667, 0.5, 0.0705], ["C", 0.8333, 0.8333, 0.0705], ["C", 0.6667, 1.0, 0.0705], ["C", 0.8333, 0.3333, 0.0705], ["C", 0.0, 0.6667, 0.0705], ["C", 0.0, 0.1667, 0.0705], ["Si", 0.1667, 0.5, 0.113], ["Si", 0.3333, 0.8333, 0.113], ["Si", 0.1667, 1.0, 0.113], ["Si", 0.3333, 0.3333, 0.113], ["Si", 0.5, 0.6667, 0.113], ["Si", 0.5, 0.1667, 0.113], ["Si", 0.6667, 0.5, 0.113], ["Si", 0.8333, 0.8333, 0.113], ["Si", 0.6667, 1.0, 0.113], ["Si", 0.8333, 0.3333, 0.113], ["Si", 0.0, 0.6667, 0.113], ["Si", 0.0, 0.1667, 0.113], ["C", 0.1667, 0.6667, 0.1272], ["C", 0.3333, 0.0, 0.1272], ["C", 0.1667, 0.1667, 0.1272], ["C", 0.3333, 0.5, 0.1272], ["C", 0.5, 0.8333, 0.1272], ["C", 0.5, 0.3333, 0.1272], ["C", 0.6667, 0.6667, 0.1272], ["C", 0.8333, 0.0, 0.1272], ["C", 0.6667, 0.1667, 0.1272], ["C", 0.8333, 0.5, 0.1272], ["C", 0.0, 0.8333, 0.1272], ["C", 0.0, 0.3333, 0.1272], ["Si", 0.1667, 0.6667, 0.1696], ["Si", 0.3333, 0.0, 0.1696], ["Si", 0.1667, 0.1667, 0.1696], ["Si", 0.3333, 0.5, 0.1696], ["Si", 0.5, 0.8333, 0.1696], ["Si", 0.5, 0.3333, 0.1696], ["Si", 0.6667, 0.6667, 0.1696], ["Si", 0.8333, 0.0, 0.1696], ["Si", 0.6667, 0.1667, 0.1696], ["Si", 0.8333, 0.5, 0.1696], ["Si", 0.0, 0.8333, 0.1696], ["Si", 0.0, 0.3333, 0.1696], ["C", 1.0, 0.5, 0.1836], ["C", 0.1667, 0.8333, 0.1836], ["C", 0.0, 0.0, 0.1836], ["C", 0.1667, 0.3333, 0.1836], ["C", 0.3333, 0.6667, 0.1836], ["C", 0.3333, 0.1667, 0.1836], ["C", 0.5, 0.5, 0.1836], ["C", 0.6667, 0.8333, 0.1836], ["C", 0.5, 1.0, 0.1836], ["C", 0.6667, 0.3333, 0.1836], ["C", 0.8333, 0.6667, 0.1836], ["C", 0.8333, 0.1667, 0.1836], ["Si", 1.0, 0.5, 0.2261], ["Si", 0.1667, 0.8333, 0.2261], ["Si", 0.0, 0.0, 0.2261], ["Si", 0.1667, 0.3333, 0.2261], ["Si", 0.3333, 0.6667, 0.2261], ["Si", 0.3333, 0.1667, 0.2261], ["Si", 0.5, 0.5, 0.2261], ["Si", 0.6667, 0.8333, 0.2261], ["Si", 0.5, 1.0, 0.2261], ["Si", 0.6667, 0.3333, 0.2261], ["Si", 0.8333, 0.6667, 0.2261], ["Si", 0.8333, 0.1667, 0.2261], ["C", 0.1667, 0.6667, 0.2402], ["C", 0.3333, 0.0, 0.2402], ["C", 0.1667, 0.1667, 0.2402], ["C", 0.3333, 0.5, 0.2402], ["C", 0.5, 0.8333, 0.2402], ["C", 0.5, 0.3333, 0.2402], ["C", 0.6667, 0.6667, 0.2402], ["C", 0.8333, 0.0, 0.2402], ["C", 0.6667, 0.1667, 0.2402], ["C", 0.8333, 0.5, 0.2402], ["C", 0.0, 0.8333, 0.2402], ["C", 0.0, 0.3333, 0.2402], ["H", 0.1667, 0.6667, 0.2642], ["H", 0.3333, 0.0, 0.2642], ["H", 0.1667, 0.1667, 0.2642], ["H", 0.3333, 0.5, 0.2642], ["H", 0.5, 0.8333, 0.2642], ["H", 0.5, 0.3333, 0.2642], ["H", 0.6667, 0.6667, 0.2642], ["H", 0.8333, 0.0, 0.2642], ["H", 0.6667, 0.1667, 0.2642], ["H", 0.8333, 0.5, 0.2642], ["H", 0.0, 0.8333, 0.2642], ["H", 0.0, 0.3333, 0.2642], ["O", 0.2798, 0.7381, 0.7763], ["Be", 0.3146, 0.4221, 0.6711], ["O", 0.0364, 0.8413, 0.7083], ["Be", 0.7767, 0.5232, 0.9455], ["O", 0.3635, 0.2562, 0.7852], ["O", 0.7826, 0.8322, 0.7509], ["Y", 0.6586, 0.8817, 0.8566], ["O", 0.7701, 0.3211, 0.7994], ["O", 0.4204, 0.0555, 0.6987], ["O", 0.3584, 0.8988, 0.9092], ["O", 0.1797, 0.3196, 0.6516], ["O", 0.5912, 0.6519, 0.8727], ["O", 0.0182, 0.5684, 0.7295], ["O", 0.7987, 0.3356, 0.8935], ["Y", 0.3433, 0.5864, 0.8807], ["O", 0.4133, 0.0627, 0.8098], ["O", 0.2631, 0.458, 0.7029], ["Y", 0.8061, 0.4098, 0.7487], ["N", 0.4719, 0.5042, 0.6556], ["Be", 0.3367, 0.0972, 0.783], ["O", 0.5517, 0.2485, 0.8593], ["O", 0.2116, 0.2531, 0.834], ["O", 0.7703, 0.915, 0.9024], ["O", 0.7566, 0.552, 0.9123], ["O", 0.666, 0.7567, 0.8177], ["Y", 0.6013, 0.9736, 0.9287], ["Be", 0.6247, 0.5961, 0.8422], ["O", 0.0038, 0.4848, 0.6543], ["N", 0.3824, 0.7529, 0.8426], ["Y", 0.8436, 0.854, 0.6859], ["O", 0.6708, 0.8331, 0.6531], ["O", 0.8089, 0.1573, 0.96], ["Be", 0.3672, 0.0081, 0.662], ["Y", 0.44, 0.9233, 0.7383], ["O", 0.8332, 0.6667, 0.6547], ["O", 0.6225, 0.3202, 0.7148], ["Y", 0.1087, 0.6877, 0.6815], ["O", 0.1233, 0.5357, 0.9], ["O", 0.2834, 0.4484, 0.7822], ["Be", 0.5296, 0.284, 0.9473], ["O", 0.6283, 0.9426, 0.7102], ["O", 0.6702, 0.3235, 0.6517], ["O", 0.2963, 0.0041, 0.755], ["O", 0.8936, 0.0781, 0.8559], ["Y", 0.5741, 0.3417, 0.8125], ["O", 0.472, 0.5222, 0.9612], ["Y", 0.2019, 0.7013, 0.9336], ["Be", 0.5374, 0.0385, 0.8005], ["Be", 0.0029, 0.8332, 0.9484], ["O", 0.0262, 0.9055, 0.7921], ["O", 0.4832, 0.6682, 0.7495], ["Be", 0.8687, 0.4962, 0.8145], ["O", 0.3515, 0.2579, 0.7122], ["O", 0.9846, 0.0906, 0.7067], ["O", 0.3412, 0.4051, 0.9076], ["O", 0.3313, 0.6715, 0.9675], ["O", 0.9775, 0.4833, 0.8384], ["O", 0.0476, 0.8088, 0.9141], ["Be", 0.7551, 0.157, 0.7931], ["Y", 0.6765, 0.6973, 0.9193], ["Y", 0.823, 0.0553, 0.7417], ["N", 0.1594, 0.3206, 0.9589], ["Y", 0.0909, 0.8073, 0.7535], ["Y", 0.4331, 0.42, 0.7468], ["O", 0.0002, 0.9978, 0.6518], ["Y", 0.016, 0.2987, 0.6843], ["Y", 0.1578, 0.693, 0.8211], ["O", 0.899, 0.1545, 0.7874], ["O", 0.4764, 0.0046, 0.9637], ["Y", 0.9087, 0.5816, 0.877], ["O", 0.6406, 0.6507, 0.7074], ["O", 0.2342, 0.048, 0.8833], ["Y", 0.3566, 0.2754, 0.8731], ["Be", 0.3147, 0.3543, 0.8079], ["N", 0.0338, 0.9989, 0.9586], ["Y", 0.4442, 0.6682, 0.8003], ["Be", 0.6262, 0.2758, 0.8921], ["Y", 0.0188, 0.0837, 0.8152], ["O", 0.624, 0.0477, 0.8818], ["O", 0.3547, 0.1586, 0.6514], ["Be", 0.9049, 0.0542, 0.8912], ["O", 0.3001, 0.7402, 0.711], ["N", 0.6796, 0.3765, 0.9624], ["Be", 0.4586, 0.2058, 0.711], ["O", 0.6205, 0.0673, 0.7695], ["O", 0.8477, 0.2582, 0.7192], ["Y", 0.4771, 0.7157, 0.6837], ["O", 0.851, 0.6842, 0.9623], ["O", 0.4985, 0.2286, 0.9146], ["N", 0.7589, 0.5527, 0.8341], ["O", 0.1103, 0.7926, 0.8575], ["Y", 0.6412, 0.4817, 0.6778], ["O", 0.0119, 0.519, 0.9623], ["O", 0.3115, 0.6649, 0.6516], ["Y", 0.8106, 0.2403, 0.8513], ["Be", 0.4657, 0.6765, 0.9536], ["Y", 0.2845, 0.0316, 0.9331], ["Be", 0.1191, 0.8852, 0.884], ["Y", 0.4104, 0.9838, 0.8622], ["O", 0.8362, 0.1698, 0.6527], ["Y", 0.1771, 0.0635, 0.6864], ["O", 0.1545, 0.8352, 0.9653], ["O", 0.0107, 0.1705, 0.9116], ["Y", 0.2153, 0.5588, 0.7428], ["Y", 0.6613, 0.1512, 0.6832], ["Y", 0.9692, 0.3403, 0.9299], ["O", 0.4617, 0.4719, 0.8285], ["Be", 0.0638, 0.151, 0.9434], ["O", 0.6546, 0.0562, 0.8229], ["O", 0.4646, 0.7152, 0.9191], ["N", 0.1992, 0.8789, 0.6543], ["O", 0.3747, 0.2116, 0.9646], ["Be", 0.3174, 0.3993, 0.9423], ["O", 0.6497, 0.4885, 0.7684], ["O", 0.9559, 0.6086, 0.787], ["Be", 0.6387, 0.7256, 0.737], ["O", 0.5012, 0.999, 0.6497], ["O", 0.63, 0.8125, 0.9629], ["Y", 0.8055, 0.7066, 0.7915]]}, "structure_after_r2scan": {"lattice_angstrom": [[9.228, 5.328, 0.0], [-9.228, 5.328, 0.0], [0.0, 0.0, 44.551]], "sites_fractional": [["Si", 0.0014, 0.4943, 0.6167], ["Si", 0.1732, 0.8405, 0.6164], ["Si", 0.0017, 0.9966, 0.6148], ["Si", 0.1701, 0.3277, 0.6138], ["Si", 0.3281, 0.6639, 0.615], ["Si", 0.3397, 0.164, 0.6147], ["Si", 0.4936, 0.4992, 0.6168], ["Si", 0.6681, 0.8305, 0.6155], ["Si", 0.5026, 0.996, 0.6125], ["Si", 0.6681, 0.328, 0.6147], ["Si", 0.8341, 0.6635, 0.6161], ["Si", 0.835, 0.1633, 0.6151], ["C", 0.1636, 0.6659, 0.6019], ["C", 0.338, 0.9998, 0.5994], ["C", 0.1699, 0.1622, 0.6009], ["C", 0.3308, 0.4985, 0.6006], ["C", 0.5004, 0.8279, 0.6009], ["C", 0.5025, 0.3347, 0.6018], ["C", 0.6664, 0.6631, 0.6021], ["C", 0.8345, 0.9976, 0.6014], ["C", 0.6698, 0.1641, 0.6003], ["C", 0.8354, 0.4969, 0.6023], ["C", 0.0004, 0.8301, 0.6016], ["C", 0.0022, 0.3297, 0.6016], ["Si", 0.1655, 0.6666, 0.5592], ["Si", 0.3337, 0.9998, 0.558], ["Si", 0.1673, 0.1656, 0.5585], ["Si", 0.333, 0.4999, 0.5585], ["Si", 0.4999, 0.8319, 0.5586], ["Si", 0.5005, 0.334, 0.5591], ["Si", 0.6664, 0.6657, 0.5593], ["Si", 0.8333, 0.9994, 0.5588], ["Si", 0.6673, 0.1664, 0.5583], ["Si", 0.8341, 0.5, 0.5592], ["Si", 0.9999, 0.8323, 0.5591], ["Si", 0.0004, 0.333, 0.5588], ["C", 0.1667, 0.5, 0.5446], ["C", 0.3333, 0.8333, 0.5446], ["C", 0.1667, 1.0, 0.5446], ["C", 0.3333, 0.3333, 0.5446], ["C", 0.5, 0.6667, 0.5446], ["C", 0.5, 0.1667, 0.5446], ["C", 0.6667, 0.5, 0.5446], ["C", 0.8333, 0.8333, 0.5446], ["C", 0.6667, 1.0, 0.5446], ["C", 0.8333, 0.3333, 0.5446], ["C", 0.0, 0.6667, 0.5446], ["C", 0.0, 0.1667, 0.5446], ["Si", 0.1667, 0.5, 0.5021], ["Si", 0.3333, 0.8333, 0.5021], ["Si", 0.1667, 1.0, 0.5021], ["Si", 0.3333, 0.3333, 0.5021], ["Si", 0.5, 0.6667, 0.5021], ["Si", 0.5, 0.1667, 0.5021], ["Si", 0.6667, 0.5, 0.5021], ["Si", 0.8333, 0.8333, 0.5021], ["Si", 0.6667, 1.0, 0.5021], ["Si", 0.8333, 0.3333, 0.5021], ["Si", 0.0, 0.6667, 0.5021], ["Si", 0.0, 0.1667, 0.5021], ["C", 0.1667, 0.6667, 0.4879], ["C", 0.3333, 0.0, 0.4879], ["C", 0.1667, 0.1667, 0.4879], ["C", 0.3333, 0.5, 0.4879], ["C", 0.5, 0.8333, 0.4879], ["C", 0.5, 0.3333, 0.4879], ["C", 0.6667, 0.6667, 0.4879], ["C", 0.8333, 0.0, 0.4879], ["C", 0.6667, 0.1667, 0.4879], ["C", 0.8333, 0.5, 0.4879], ["C", 0.0, 0.8333, 0.4879], ["C", 0.0, 0.3333, 0.4879], ["Si", 0.1667, 0.6667, 0.4456], ["Si", 0.3333, 0.0, 0.4456], ["Si", 0.1667, 0.1667, 0.4456], ["Si", 0.3333, 0.5, 0.4456], ["Si", 0.5, 0.8333, 0.4456], ["Si", 0.5, 0.3333, 0.4456], ["Si", 0.6667, 0.6667, 0.4456], ["Si", 0.8333, 0.0, 0.4456], ["Si", 0.6667, 0.1667, 0.4456], ["Si", 0.8333, 0.5, 0.4456], ["Si", 0.0, 0.8333, 0.4456], ["Si", 0.0, 0.3333, 0.4456], ["C", 1.0, 0.5, 0.4316], ["C", 0.1667, 0.8333, 0.4316], ["C", 0.0, 0.0, 0.4316], ["C", 0.1667, 0.3333, 0.4316], ["C", 0.3333, 0.6667, 0.4316], ["C", 0.3333, 0.1667, 0.4316], ["C", 0.5, 0.5, 0.4316], ["C", 0.6667, 0.8333, 0.4316], ["C", 0.5, 1.0, 0.4316], ["C", 0.6667, 0.3333, 0.4316], ["C", 0.8333, 0.6667, 0.4316], ["C", 0.8333, 0.1667, 0.4316], ["Si", 1.0, 0.5, 0.3891], ["Si", 0.1667, 0.8333, 0.3891], ["Si", 0.0, 0.0, 0.3891], ["Si", 0.1667, 0.3333, 0.3891], ["Si", 0.3333, 0.6667, 0.3891], ["Si", 0.3333, 0.1667, 0.3891], ["Si", 0.5, 0.5, 0.3891], ["Si", 0.6667, 0.8333, 0.3891], ["Si", 0.5, 1.0, 0.3891], ["Si", 0.6667, 0.3333, 0.3891], ["Si", 0.8333, 0.6667, 0.3891], ["Si", 0.8333, 0.1667, 0.3891], ["C", 0.1667, 0.6667, 0.3749], ["C", 0.3333, 0.0, 0.3749], ["C", 0.1667, 0.1667, 0.3749], ["C", 0.3333, 0.5, 0.3749], ["C", 0.5, 0.8333, 0.3749], ["C", 0.5, 0.3333, 0.3749], ["C", 0.6667, 0.6667, 0.3749], ["C", 0.8333, 0.0, 0.3749], ["C", 0.6667, 0.1667, 0.3749], ["C", 0.8333, 0.5, 0.3749], ["C", 0.0, 0.8333, 0.3749], ["C", 0.0, 0.3333, 0.3749], ["H", 0.1667, 0.6667, 0.3509], ["H", 0.3333, 0.0, 0.3509], ["H", 0.1667, 0.1667, 0.3509], ["H", 0.3333, 0.5, 0.3509], ["H", 0.5, 0.8333, 0.3509], ["H", 0.5, 0.3333, 0.3509], ["H", 0.6667, 0.6667, 0.3509], ["H", 0.8333, 0.0, 0.3509], ["H", 0.6667, 0.1667, 0.3509], ["H", 0.8333, 0.5, 0.3509], ["H", 0.0, 0.8333, 0.3509], ["H", 0.0, 0.3333, 0.3509], ["Si", 0.9992, 0.5031, 0.9998], ["Si", 0.1642, 0.8361, 0.0026], ["Si", 0.0071, 0.0019, 0.9968], ["Si", 0.1613, 0.3306, 0.9975], ["Si", 0.3297, 0.6681, 0.0037], ["Si", 0.3388, 0.1774, 0.0012], ["Si", 0.4936, 0.5022, 0.9995], ["Si", 0.6624, 0.8328, 0.9999], ["Si", 0.4951, 0.0039, 0.0003], ["Si", 0.6706, 0.3435, 0.9996], ["Si", 0.835, 0.6704, 0.0006], ["Si", 0.8242, 0.163, 0.9977], ["C", 0.164, 0.6686, 0.0152], ["C", 0.331, 0.0047, 0.0145], ["C", 0.1675, 0.1695, 0.0135], ["C", 0.328, 0.4986, 0.0144], ["C", 0.4993, 0.8375, 0.0147], ["C", 0.5025, 0.3415, 0.0146], ["C", 0.6645, 0.6668, 0.0129], ["C", 0.8338, 0.9999, 0.0115], ["C", 0.6639, 0.1698, 0.0134], ["C", 0.8365, 0.5059, 0.0146], ["C", 0.998, 0.8357, 0.0147], ["C", 0.9948, 0.332, 0.0121], ["Si", 0.1655, 0.6664, 0.0572], ["Si", 0.333, 0.0012, 0.0568], ["Si", 0.1664, 0.167, 0.0559], ["Si", 0.3319, 0.4983, 0.0566], ["Si", 0.5007, 0.8349, 0.0569], ["Si", 0.5004, 0.3353, 0.0567], ["Si", 0.6661, 0.6661, 0.0562], ["Si", 0.8337, 0.0001, 0.0553], ["Si", 0.6665, 0.1672, 0.056], ["Si", 0.8341, 0.5009, 0.0566], ["Si", 0.9994, 0.834, 0.0567], ["Si", 0.9987, 0.3325, 0.0555], ["C", 0.1667, 0.5, 0.0705], ["C", 0.3333, 0.8333, 0.0705], ["C", 0.1667, 1.0, 0.0705], ["C", 0.3333, 0.3333, 0.0705], ["C", 0.5, 0.6667, 0.0705], ["C", 0.5, 0.1667, 0.0705], ["C", 0.6667, 0.5, 0.0705], ["C", 0.8333, 0.8333, 0.0705], ["C", 0.6667, 1.0, 0.0705], ["C", 0.8333, 0.3333, 0.0705], ["C", 0.0, 0.6667, 0.0705], ["C", 0.0, 0.1667, 0.0705], ["Si", 0.1667, 0.5, 0.113], ["Si", 0.3333, 0.8333, 0.113], ["Si", 0.1667, 1.0, 0.113], ["Si", 0.3333, 0.3333, 0.113], ["Si", 0.5, 0.6667, 0.113], ["Si", 0.5, 0.1667, 0.113], ["Si", 0.6667, 0.5, 0.113], ["Si", 0.8333, 0.8333, 0.113], ["Si", 0.6667, 1.0, 0.113], ["Si", 0.8333, 0.3333, 0.113], ["Si", 0.0, 0.6667, 0.113], ["Si", 0.0, 0.1667, 0.113], ["C", 0.1667, 0.6667, 0.1272], ["C", 0.3333, 0.0, 0.1272], ["C", 0.1667, 0.1667, 0.1272], ["C", 0.3333, 0.5, 0.1272], ["C", 0.5, 0.8333, 0.1272], ["C", 0.5, 0.3333, 0.1272], ["C", 0.6667, 0.6667, 0.1272], ["C", 0.8333, 0.0, 0.1272], ["C", 0.6667, 0.1667, 0.1272], ["C", 0.8333, 0.5, 0.1272], ["C", 0.0, 0.8333, 0.1272], ["C", 0.0, 0.3333, 0.1272], ["Si", 0.1667, 0.6667, 0.1696], ["Si", 0.3333, 0.0, 0.1696], ["Si", 0.1667, 0.1667, 0.1696], ["Si", 0.3333, 0.5, 0.1696], ["Si", 0.5, 0.8333, 0.1696], ["Si", 0.5, 0.3333, 0.1696], ["Si", 0.6667, 0.6667, 0.1696], ["Si", 0.8333, 0.0, 0.1696], ["Si", 0.6667, 0.1667, 0.1696], ["Si", 0.8333, 0.5, 0.1696], ["Si", 0.0, 0.8333, 0.1696], ["Si", 0.0, 0.3333, 0.1696], ["C", 1.0, 0.5, 0.1836], ["C", 0.1667, 0.8333, 0.1836], ["C", 0.0, 0.0, 0.1836], ["C", 0.1667, 0.3333, 0.1836], ["C", 0.3333, 0.6667, 0.1836], ["C", 0.3333, 0.1667, 0.1836], ["C", 0.5, 0.5, 0.1836], ["C", 0.6667, 0.8333, 0.1836], ["C", 0.5, 1.0, 0.1836], ["C", 0.6667, 0.3333, 0.1836], ["C", 0.8333, 0.6667, 0.1836], ["C", 0.8333, 0.1667, 0.1836], ["Si", 1.0, 0.5, 0.2261], ["Si", 0.1667, 0.8333, 0.2261], ["Si", 0.0, 0.0, 0.2261], ["Si", 0.1667, 0.3333, 0.2261], ["Si", 0.3333, 0.6667, 0.2261], ["Si", 0.3333, 0.1667, 0.2261], ["Si", 0.5, 0.5, 0.2261], ["Si", 0.6667, 0.8333, 0.2261], ["Si", 0.5, 1.0, 0.2261], ["Si", 0.6667, 0.3333, 0.2261], ["Si", 0.8333, 0.6667, 0.2261], ["Si", 0.8333, 0.1667, 0.2261], ["C", 0.1667, 0.6667, 0.2402], ["C", 0.3333, 0.0, 0.2402], ["C", 0.1667, 0.1667, 0.2402], ["C", 0.3333, 0.5, 0.2402], ["C", 0.5, 0.8333, 0.2402], ["C", 0.5, 0.3333, 0.2402], ["C", 0.6667, 0.6667, 0.2402], ["C", 0.8333, 0.0, 0.2402], ["C", 0.6667, 0.1667, 0.2402], ["C", 0.8333, 0.5, 0.2402], ["C", 0.0, 0.8333, 0.2402], ["C", 0.0, 0.3333, 0.2402], ["H", 0.1667, 0.6667, 0.2642], ["H", 0.3333, 0.0, 0.2642], ["H", 0.1667, 0.1667, 0.2642], ["H", 0.3333, 0.5, 0.2642], ["H", 0.5, 0.8333, 0.2642], ["H", 0.5, 0.3333, 0.2642], ["H", 0.6667, 0.6667, 0.2642], ["H", 0.8333, 0.0, 0.2642], ["H", 0.6667, 0.1667, 0.2642], ["H", 0.8333, 0.5, 0.2642], ["H", 0.0, 0.8333, 0.2642], ["H", 0.0, 0.3333, 0.2642], ["O", 0.2906, 0.7236, 0.777], ["Be", 0.3132, 0.4163, 0.6707], ["O", 0.0367, 0.8298, 0.7071], ["Be", 0.7852, 0.5187, 0.9463], ["O", 0.3603, 0.2337, 0.7864], ["O", 0.7896, 0.8163, 0.7516], ["Y", 0.6531, 0.8589, 0.858], ["O", 0.7744, 0.3042, 0.8], ["O", 0.4179, 0.0462, 0.6985], ["O", 0.3567, 0.8891, 0.9099], ["O", 0.179, 0.3159, 0.6511], ["O", 0.5842, 0.6255, 0.8735], ["O", 0.0226, 0.5597, 0.7294], ["O", 0.7961, 0.3209, 0.8928], ["Y", 0.3336, 0.5719, 0.8821], ["O", 0.4113, 0.0385, 0.8101], ["O", 0.2595, 0.448, 0.7024], ["Y", 0.811, 0.3967, 0.749], ["N", 0.4717, 0.4999, 0.6555], ["Be", 0.3323, 0.0745, 0.7842], ["O", 0.5492, 0.2303, 0.8594], ["O", 0.209, 0.2389, 0.8348], ["O", 0.7681, 0.893, 0.9031], ["O", 0.7679, 0.545, 0.9128], ["O", 0.6638, 0.7329, 0.8194], ["Y", 0.6019, 0.9639, 0.9298], ["Be", 0.6245, 0.5773, 0.8427], ["O", 0.0057, 0.4819, 0.6541], ["N", 0.3841, 0.7377, 0.8433], ["Y", 0.8456, 0.8446, 0.6844], ["O", 0.6715, 0.831, 0.6526], ["O", 0.8053, 0.1485, 0.9606], ["Be", 0.3676, 0.0037, 0.6616], ["Y", 0.4396, 0.9153, 0.7387], ["O", 0.8276, 0.6586, 0.6539], ["O", 0.6244, 0.3088, 0.7148], ["Y", 0.1223, 0.6816, 0.681], ["O", 0.1136, 0.5263, 0.9007], ["O", 0.2804, 0.4279, 0.7828], ["Be", 0.5296, 0.2772, 0.9472], ["O", 0.6286, 0.9351, 0.7107], ["O", 0.6704, 0.3179, 0.6517], ["O", 0.2886, 0.9858, 0.7555], ["O", 0.8919, 0.054, 0.8566], ["Y", 0.5762, 0.323, 0.8128], ["O", 0.4691, 0.5163, 0.9608], ["Y", 0.1946, 0.6936, 0.9343], ["Be", 0.5377, 0.0174, 0.8014], ["Be", 0.0012, 0.8301, 0.9484], ["O", 0.0268, 0.8849, 0.794], ["O", 0.4908, 0.6438, 0.7511], ["Be", 0.8717, 0.4771, 0.8149], ["O", 0.3547, 0.2515, 0.712], ["O", 0.9849, 0.08, 0.7065], ["O", 0.336, 0.3919, 0.908], ["O", 0.3301, 0.668, 0.967], ["O", 0.9832, 0.4703, 0.8385], ["O", 0.0486, 0.8049, 0.9143], ["Be", 0.7558, 0.1389, 0.794], ["Y", 0.6689, 0.6748, 0.9203], ["Y", 0.8231, 0.0397, 0.7418], ["N", 0.1544, 0.3148, 0.9587], ["Y", 0.0812, 0.7941, 0.7525], ["Y", 0.4329, 0.4004, 0.7489], ["O", 0.0024, 0.9948, 0.6515], ["Y", 0.0154, 0.2897, 0.684], ["Y", 0.1601, 0.6843, 0.8205], ["O", 0.8983, 0.1345, 0.7878], ["O", 0.4777, 0.0027, 0.9636], ["Y", 0.9129, 0.5679, 0.8768], ["O", 0.6476, 0.6473, 0.7066], ["O", 0.2372, 0.0394, 0.8831], ["Y", 0.3606, 0.2683, 0.8732], ["Be", 0.3133, 0.3345, 0.8085], ["N", 0.0318, 0.9949, 0.9585], ["Y", 0.4428, 0.6466, 0.8012], ["Be", 0.6254, 0.2627, 0.8918], ["Y", 0.0189, 0.0657, 0.816], ["O", 0.6239, 0.0312, 0.8822], ["O", 0.3534, 0.1529, 0.6514], ["Be", 0.901, 0.0346, 0.8922], ["O", 0.3085, 0.7296, 0.7119], ["N", 0.6799, 0.3706, 0.9622], ["Be", 0.4604, 0.1975, 0.7106], ["O", 0.6207, 0.0506, 0.7703], ["O", 0.8498, 0.2458, 0.7198], ["Y", 0.4822, 0.7093, 0.6832], ["O", 0.8496, 0.6803, 0.9624], ["O", 0.4999, 0.2218, 0.9145], ["N", 0.7596, 0.5327, 0.8344], ["O", 0.1145, 0.782, 0.858], ["Y", 0.6376, 0.4719, 0.6777], ["O", 0.0057, 0.5144, 0.9624], ["O", 0.315, 0.6632, 0.6516], ["Y", 0.8151, 0.2214, 0.8522], ["Be", 0.4638, 0.6713, 0.9533], ["Y", 0.2846, 0.0253, 0.9334], ["Be", 0.1207, 0.8769, 0.8842], ["Y", 0.4083, 0.9681, 0.8631], ["O", 0.8364, 0.166, 0.6524], ["Y", 0.1767, 0.0539, 0.6863], ["O", 0.1537, 0.8318, 0.9654], ["O", 0.9983, 0.1608, 0.9118], ["Y", 0.2195, 0.5465, 0.7431], ["Y", 0.6616, 0.143, 0.683], ["Y", 0.9604, 0.3319, 0.9311], ["O", 0.4632, 0.4502, 0.828], ["Be", 0.0575, 0.1449, 0.9434], ["O", 0.6575, 0.04, 0.8235], ["O", 0.4637, 0.7056, 0.9185], ["N", 0.1996, 0.8729, 0.6541], ["O", 0.3736, 0.207, 0.9642], ["Be", 0.3133, 0.3903, 0.9427], ["O", 0.651, 0.4694, 0.7689], ["O", 0.9563, 0.5902, 0.7869], ["Be", 0.645, 0.7078, 0.7378], ["O", 0.5022, 0.9967, 0.6494], ["O", 0.627, 0.8054, 0.9629], ["Y", 0.8052, 0.6862, 0.7929]]}, "definitions": "The barrier for holes is the channel's valence edge less the insulator's, and that for electrons is the insulator's conduction edge less the channel's. By our own rule, the glass's valence edge passes over one filled level for every 20 anions, which in oxides usually puts it 0.2 to 0.7 eV under the highest, and with nitrogen can put it further. Its conduction edge passes over up to as many empty levels that are spread over fewer than ten atoms.", "run_times": ["r²SCAN and HSE06 on the channel's crystal (8 atoms): 8 s on 16 vCPUs (Intel Xeon).", "melt, quench and vibrations of the glass with PET-MAD, 6 runs (112 atoms): 2,120 to 2,527 s each on 4 vCPUs (AMD EPYC).", "r²SCAN relaxation of the glass in the DFT code, 6 runs (112 atoms): 269 to 665 s each on 16 vCPUs (Intel Xeon).", "levels of the glass in the DFT code, once with HSE06 and twice with dielectric-dependent PBE0, 6 runs (112 atoms): 243 to 644 s each on 16 vCPUs (Intel Xeon).", "melt and quench of the insulator on the channel with PET-MAD, 10 runs (287 atoms): 723 to 2,411 s each on 16 vCPUs (AMD EPYC, Intel Xeon).", "r²SCAN relaxation of the stack in the DFT code, 10 runs (383 atoms): 186 to 291 s each on 16 vCPUs (Intel Xeon)."]}